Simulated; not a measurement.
{"formula": "Sc3GeN", "space_group": "Pm-3m", "property": "electric field gradients and quadrupole couplings", "method": {"name": "r²SCAN", "program": "dft", "known_error": "In our tests on 74 crystals, 83 quadrupole couplings of various elements lay typically 10% from the measured ones, and within 25% four times in five, though small ones can be far off."}, "notes": ["The gradients are for atoms at rest. Vzz is the tensor's principal value of largest size. A coupling is the size of eQVzz/h, for the isotope's tabulated quadrupole moment Q (Stone, IAEA, INDC(NDS)-0833, 2021)."], "structure": {"cell": {"a": 4.348}, "sites": [["Sc", "3c", 0, 0.5, 0.5], ["Ge", "1a", 0, 0, 0], ["N", "1b", 0.5, 0.5, 0.5]], "relaxed_in": "r²SCAN", "starting_structure": "a calculated one from the Alexandria database"}, "values": {"sites": {"Sc": {"Vzz_1e21_V_per_m2": -9.4, "asymmetry": 0.0, "Vzz_axis": "along ⟨100⟩ (towards a neighbouring N)", "isotope": "45Sc", "quadrupole_coupling_size_MHz": 50.0, "highest_NQR_line_MHz": 10.7}, "Ge": {"Vzz_1e21_V_per_m2": 0.0}, "N": {"Vzz_1e21_V_per_m2": 0.0}}}, "ground_state": {"method": "r²SCAN", "program": "dft", "energy_above_hull_meV_per_atom": 85, "magnetic_order": "none"}, "notes_on_the_results": {"notes": ["Among the atoms of Sc, Vzz lies along 3 different directions."]}, "run_times": {"this_property": ["r²SCAN single point with electric field gradients, 2 runs (5 atoms): 7 s (2,916 k-points) and 9 s (5,324 k-points) on 4 vCPUs (AMD EPYC)."]}}